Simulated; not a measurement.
{"formula": "IrPd4Zn5", "space_group": "P4/mmm", "property": "plasma frequency and Fermi velocity", "method": {"name": "r²SCAN", "program": "The DFT code and BoltzTraP2 26.3.1", "known_error": "In our tests on 28 metals, its plasma frequencies missed the measured ones by 13% in the median and were mostly too high, most of all in the magnets Fe and FeSn, at 1.7 and 2.6 times the measured."}, "notes": ["BoltzTraP2 interpolated the bands from 952 irreducible k-points. The sums over the Fermi surface are at 300 K, without spin–orbit coupling. The plasma frequency is Drude's, unscreened. All electrons are taken to have one mean free path λ, which isn't calculated. Correlations that make electrons heavier are left out."], "structure": {"cell": {"a": 3.056, "c": 14.793}, "sites": [["Ir", "1a", 0, 0, 0], ["Pd", "2g", 0, 0, 0.2007], ["Pd", "2g", 0, 0, 0.4001], ["Zn", "1d", 0.5, 0.5, 0.5], ["Zn", "2h", 0.5, 0.5, 0.097], ["Zn", "2h", 0.5, 0.5, 0.2992]], "relaxed_in": "r²SCAN", "starting_structure": "a calculated one from the Alexandria database"}, "values": {"plasma_frequency_eV": 5.66, "rms_fermi_velocity_1e5_m_per_s": 8.23, "resistivity_times_mean_free_path_1e-16_ohm_m2": 13.2, "lowest_plasma_frequency_eV": 4.63, "highest_plasma_frequency_eV": 6.11, "resistivity_times_mean_free_path_along_best_axis_1e-16_ohm_m2": 11.0, "resistivity_times_mean_free_path_along_worst_axis_1e-16_ohm_m2": 22.5}, "ground_state": {"method": "r²SCAN", "program": "dft", "energy_above_hull_meV_per_atom": 11, "magnetic_order": "none"}, "notes_on_the_results": {"notes": ["The plasma frequency is 6.11 eV in the ab plane and 4.63 along c, with a root mean square of 5.66. On their own k-mesh, these sums have 0.25 states per eV and atom at the Fermi level.", "The resistivity times λ is 11.0 × 10⁻¹⁶ Ω m² in the ab plane and 22.5 along c, with a harmonic mean of 13.2."]}, "run_times": {"this_property": ["r²SCAN single point with band energies (10 atoms, 324 k-points, bands at 70 k-points): 17 s on 4 vCPUs (AMD EPYC).", "r²SCAN single point with band energies, 6 runs (10 atoms, 324 k-points): from 9 s (bands at 156 k-points) to 26 s (bands at 952 k-points) on 16 vCPUs (AMD EPYC), summing to 89 s.", "BoltzTraP2, band interpolation and Boltzmann transport, 4 runs (10 atoms): from 15 s (10 bands, 156 irreducible k-points) to 23 s (11 bands, 952 irreducible k-points) on 4 vCPUs (AMD EPYC), summing to 75 s.", "Together these used 30 vCPU-minutes."]}}